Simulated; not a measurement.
{"formula": "Si", "space_group": "Fd-3m", "property": "point defect", "of": {"defect": "Cd on Si's site"}, "method": {"name": "r²SCAN supercell at one k-point, searched from several starting structures in PBEsol, corrected for its size, and set against HSE06's band edges, with the energies of the states that are stable or nearly so from a larger supercell of 128 atoms", "program": "VASP 6.6.1, with our DFT code for the band edges and the permittivity, and pydefect 0.10.1 for the correction", "known_error": "This sort of defect wasn't checked systematically, but donors' levels deeper than 0.1 eV were 0.4 eV from measured ones on average, and anion vacancies' 0.6 eV; formation energies were 0.5 eV off for Schottky and Frenkel pairs, nearly all in halides, and a like calculation of neutral oxygen vacancies was 0.8 eV off; those tests had no larger supercell."}, "caution": "Some of these results are doubtful; see the notes after them.", "structure": {"origin_choice": 2, "cell": {"a": 5.444}, "sites": [["Si", "8a", 0.125, 0.125, 0.125]], "relaxed_in": "r²SCAN", "starting_structure": "a measured one from the Crystallography Open Database"}, "values": {"host_band_gap_eV": 1.15, "stable_charges": [0, -1, -2], "further_charges_may_be_stable": true, "transition_levels": [{"charges": "0/-1", "above_valence_band_eV": null, "below_conduction_band_eV": null}, {"charges": "-1/-2", "above_valence_band_eV": 1.14, "below_conduction_band_eV": 0.01}], "formation_energy_with_fermi_level_at_valence_band_top_eV": {"0": null, "-1": 3.2, "-2": 4.34}, "formation_energy_with_fermi_level_in_mid_gap_eV": null, "growth_for_these_energies": {"favours_the_defect": "most", "chemical_potentials_from_elements_at_0_K_eV": {"Cd": 0.0, "Si": 0.0}, "in_equilibrium_with": ["elemental Cd"]}, "unpaired_electrons": {"0": null, "-1": 1, "-2": 0}}, "measured": ["Measured on Si (Fd-3m): defect level above the valence band 0.55 eV (for Cd, double acceptor, singly charged level).", "Measured on Si (Fd-3m): defect level above the valence band 0.55 eV (for Cd, double acceptor, (0/-), substitutional).", "Measured on Si (Fd-3m): defect level below the conduction band 0.45 eV (for Cd, double acceptor, substitutional).", "Measured on Si (Fd-3m): defect level below the conduction band 0.45 eV (for Cd, double acceptor, (-/--), substitutional)."], "ground_state": {"method": "r²SCAN", "program": "our DFT code", "energy_above_hull_meV_per_atom": 0, "magnetic_order": "none"}, "notes_on_the_results": {"notes": ["Charges from +2 to −2 were calculated, in a supercell of 54 atoms whose images lie 11.5 Å apart. There, at one mean-value k-point, away from Γ, VASP relaxed 14 defect structures with PBEsol, and then, with r²SCAN, the best at each charge that the defect held. A relaxation stops, often at its first step in the second functional, once it is predicted to gain under 4 meV more in the first or 8 meV in the second, and that gain is counted. One that runs out of steps may have up to 50 meV left. The size correction (after Kumagai and Oba) uses a static permittivity of 11.7.", "Aligned by the mean electrostatic potential, HSE06's valence-band top lies 0.27 eV below r²SCAN's, and its conduction-band bottom 0.09 eV above r²SCAN's, whose gap is 0.79 eV with the supercell's settings. Unless it is said below, a deep level stays put while those edges move, so its depth changes by that edge's shift.", "With r²SCAN, VASP also relaxed the states that are stable or nearly so in a larger supercell, of 128 atoms whose images lie 15.4 Å apart, and corrected them likewise. That changed their energies by +0.11 eV at +2, +0.14 eV at +1, +0.15 eV at 0, +0.02 eV at −1 and −0.15 eV at −2. The results include those changes, while the structures, the relaxation that follows a capture and any other state's energy are the first cell's. Counting from the valence-band top, the first cell alone gave (0/−1) at 0.81 eV. Not all of that is settled. A still larger cell might move (0/−1), (−1/−2) and the formation energy by up to as much again, either way.", "It isn't clear whether one of its orbitals shifts with a band edge from r²SCAN to HSE06, which leaves its donor level (between 0.79 and 1.15 eV below the conduction-band bottom) and its acceptor level (between 0.36 and 0.67 eV above the valence-band top) unsettled.", "At a charge of −2, it has 4 Si at 2.43 Å, where Si had 4 Si at 2.36 Å. At a charge of −1, with one unpaired electron and 58% of the atoms' spin on two Si and one Cd, it has 4 Si at 2.43 to 2.50 Å, where Si had 4 Si at 2.36 Å. At a charge of 0, it has 4 Si at 2.43 to 2.56 Å, where Si had 4 Si at 2.36 Å.", "At a charge of −1 the defect can capture a hole from the valence-band top, which frees 0.67 eV. Its luminescence isn't settled, since its level (0/−1) turns on whether one of its orbitals moves with a band edge, which is in doubt, so these numbers are only for information. The atoms then move, by 0.9 amu^½ Å in mass-weighted distance, and give 0.10 eV to phonons, so the emission peaks at 0.57 eV. By the forces that set off that motion, the phonons' mean energy is 45 meV, and so the Huang–Rhys factor is 2.2. That makes the band 0.16 eV wide at half its height in the cold, and 0.19 eV at 300 K. The two states' parabolas cross 0.81 eV up, which is the classical barrier to capture without light. Any error in HSE06's gap passes into these energies.", "The spin isn't settled, since in the first supercell, with two unpaired electrons the charge of 0 lies only about 0.14 eV higher than with none. That near the conduction-band bottom, and at so high a charge, (−1/−2) may not lie in the gap at all, given the error of the correction for the cell's size.", "These further numbers aren't settled. A state at a charge of +1 isn't counted, since a carrier is too loosely held for this method to be trusted on its energy. If it is counted, then by r²SCAN's own states, at +2, +1, 0, −1 and −2, (+1/0) lies 0.04 eV above the valence-band top. A carrier in a wide orbital is counted from its band edge there, and moves with it from r²SCAN to HSE06. The energy of so spread a hole depends on the cell. At its one k-point, the perfect crystal's highest filled level lies 0.16 eV below the valence-band top.", "These numbers aren't settled, and are only for information. With the Fermi level at the valence-band top, the formation energy came out at 2.80 eV at a charge of +2 and 2.52 eV at 0. Counted from the valence-band top, the runs put the level (0/−1) at 0.67 eV. In mid-gap the formation energy came out at 2.52 eV.", "The level (−1/−2) lies inside r²SCAN's own conduction band, and would leave the gap if it moved with that edge to HSE06's. Each charge's spin was chosen at a k-point that splits degenerate levels, and in PBEsol unless another came close there, so a higher one may be the true one. Only the nearest neighbours are listed, so longer bonds may be left out.", "The functionals r²SCAN, HSE06 and DD-RSH-CAM agree that this defect can turn negative (an acceptor level), but not on whether it can also turn positive (a donor level): in r²SCAN it is stable at a charge of 0, −1 and −2; in HSE06 at +1, 0, −1 and −2; in DD-RSH-CAM at +1, 0 and −1. A level counts here however deep it is, and needn't dope the crystal. In r²SCAN a state at a disputed charge isn't counted, so that difference may not be real. Further charges may be stable in r²SCAN. Of the levels that can be compared, (+1/0) differs most: HSE06 and DD-RSH-CAM put it 26% and 31% of the way up their gaps, and differ by 5% of the gap. Levels that aren't settled in r²SCAN are left out of this comparison, and the functionals may differ more on those. These results aren't independent: each hybrid starts from r²SCAN's structures and spins and tries no other charge, and r²SCAN takes HSE06's band edges.", "Across a series of dopants on Si's site in this crystal, r²SCAN, HSE06 and DD-RSH-CAM agree on the trend of the levels that all three give as values. Among 11 dopants, 61 pairs of those levels have the same charges and lie at least 5% of the gap apart in some functional, and all three put 61 of these pairs in the same order. That leaves out any level that one of them doesn't settle, on which they may agree less. On whether a dopant can turn positive, negative, both or neither anywhere in the gap, they agree for 14 of the 19 whose stable charges all three give.", "The remaining notes are on the crystal's structure and ground state.", "At its size, the gap in r²SCAN is typically 20 to 40% too narrow, by our tests, and can be under half the real one."]}, "run_times": {"this_property": ["Our DFT code, r²SCAN single point (2 atoms, 6×6×6 k-mesh): 5 s on 4 vCPUs (Intel Xeon).", "Our DFT code, HSE06 single point with band energies (2 atoms, 7×7×7 k-mesh, bands at 3 k-points): 4 s on 16 vCPUs (Intel Xeon).", "Our DFT code, r²SCAN single point with band energies (2 atoms, 432 k-points, bands at 4 k-points): 5 s on 4 vCPUs (Intel Xeon).", "Our DFT code, r²SCAN DFPT Γ-point phonons, permittivity and Born charges with their ground state (2 atoms, 7×7×7 k-mesh, 12×12×12 k-mesh for the density and further k-points of its own for the field's response): 14 s on 4 vCPUs (Intel Xeon).", "pydefect, finite-size charge corrections, 19 runs: 2 to 3 s each on 4 vCPUs (AMD EPYC), summing to 45 s.", "Its runs, timed or not, include those on the perfect crystal, and any on an element, but not those behind its hull of competing phases."]}}